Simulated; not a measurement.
{"formula": "Cu2InAlSe4", "space_group": "I-4", "property": "point defect", "of": {"defect": "Cu on In's site"}, "method": {"name": "HSE06 supercell at one k-point, with the atoms held where r²SCAN left them after a search in PBEsol, and corrected for its size", "program": "VASP 6.6.1, with our DFT code for the band gap and the permittivities, and pydefect 0.10.1 for the correction"}, "notes": ["Charges from +2 to −4 were calculated, in a supercell of 48 atoms whose images lie 10.7 Å apart. There, at one mean-value k-point, away from Γ, VASP relaxed 23 defect structures with PBEsol, and then, with r²SCAN, the best at each charge that the defect held. A relaxation stops, often at its first step in the second functional, once it is predicted to gain under 4 meV more in the first or 8 meV in the second, and that gain is counted. One that runs out of steps may have up to 50 meV left. The size correction (after Kumagai and Oba) uses a static permittivity of 10.8 to 11.3 by axis.", "Where Cu has a partly filled d or f shell, its levels are less sure, since its structures and spins come from semilocal functionals, and a hybrid too can misplace such a shell.", "Each charge's spin was chosen at a k-point that splits degenerate levels, and in PBEsol unless another came close there, so a higher one may be the true one. Only the nearest neighbours are listed, so longer bonds may be left out.", "The remaining notes are on the crystal's structure and ground state.", "r²SCAN puts Cu's and Ag's filled d levels too high, so such a compound's gap is typically 0.6 to 1.1 eV too narrow, and can close."], "structure": {"cell": {"a": 5.697, "c": 11.364}, "sites": [["Cu", "2a", 0, 0, 0], ["Cu", "2c", 0, 0.5, 0.25], ["In", "2b", 0, 0, 0.5], ["Al", "2d", 0, 0.5, 0.75], ["Se", "8g", 0.2337, 0.2368, 0.8681]], "relaxed_in": "r²SCAN", "starting_structure": "a calculated one from the Materials Project"}, "values": {"host_band_gap_eV": 1.47, "stable_charges": [0, -1, -2], "transition_levels": [{"charges": "0/-1", "above_valence_band_eV": 0.32, "below_conduction_band_eV": 1.15}, {"charges": "-1/-2", "above_valence_band_eV": 0.94, "below_conduction_band_eV": 0.52}]}, "ground_state": {"method": "r²SCAN", "program": "our DFT code", "energy_above_hull_meV_per_atom": 4, "magnetic_order": "none"}, "notes_on_the_results": {"notes": ["VASP then ran HSE06 on three of the defect's structures and on the perfect cell, with the atoms held. Those are the states that were stable in r²SCAN or might become so, with any other spin that lay lowest in PBEsol but that neither of the two could hold, and the hybrid hasn't tested any other charge. The valence-band top is the perfect cell's highest level, moved by r²SCAN's step from its k-point to the true top, and the gap of 1.5 eV is HSE06's by our DFT code.", "As the Fermi level rises through the gap, the defect's charge goes from 0 to −1, then −2. (0/−1) lies 0.32 eV above the valence-band top and 1.15 eV below the conduction-band bottom. (−1/−2) lies 0.94 eV above the valence-band top and 0.52 eV below the conduction-band bottom. No positive state was found to be stable in the gap.", "Counting from the valence-band top, the study from r²SCAN's energies, in the same gap, has (0/−1) at 0.82 eV; (−1/−2) at 1.33 eV. Not all of that study's levels are settled.", "At a charge of −2, it has 4 Se at 2.43 Å, where In had 4 Se at 2.61 Å. At a charge of −1, with one unpaired electron and 49% of the atoms' spin on one Cu and two Se, it has 4 Se at 2.43 Å, where In had 4 Se at 2.61 Å. At a charge of 0, with two unpaired electrons and 42% of the atoms' spin on two Cu and three Se, it has 4 Se at 2.43 Å, where In had 4 Se at 2.61 Å."], "on_the_method": {"known_error": "This sort of defect wasn't checked systematically, but donors' levels deeper than 0.1 eV were 0.3 eV from measured ones on average, and anion vacancies' 0.5 eV."}}, "run_times": {"this_property": ["Our DFT code, r²SCAN single point (8 atoms, 4×4×4 k-mesh): 9 s on 4 vCPUs (Intel Xeon Platinum 8488C).", "Our DFT code, HSE06 single point (8 atoms, 75 k-points): 30 s on 16 vCPUs (Intel Xeon).", "Our DFT code, r²SCAN single point with band energies (8 atoms, 5×5×5 k-mesh, bands at 4 k-points): 11 s on 4 vCPUs (Intel Xeon 6975P-C).", "Our DFT code, r²SCAN DFPT Γ-point phonons, permittivity and Born charges with their ground state (8 atoms, 200 k-points, further k-points of its own for the field's response): 2.2 min on 16 vCPUs (AMD EPYC).", "pydefect, finite-size charge corrections, 28 runs: 1 to 3 s each on 4 vCPUs (AMD EPYC), summing to 49 s.", "Its runs, timed or not, include those on the perfect crystal, and the semilocal search for the defect's structures."]}}